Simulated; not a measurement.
{"formula": "Sc3MgN", "space_group": "Pm", "property": "magnetic moments under pressure", "method": {"name": "r²SCAN, from cells of slightly less and more volume with the shape and atoms relaxed, at 0 K", "program": "dft", "known_error": "In our tests of r²SCAN on three strongly magnetic metals, the net moment's fall with pressure was within 12% of the measured one in two of them, but three times too small in YFe₂, and in 29 crystals whose d ln m/d ln V was 1 or more, another meta-GGA found no magnetic order in half, and typically differed by a factor of two in the rest."}, "notes": ["The remaining notes are on the crystal's structure and ground state.", "r²SCAN can give a metal moments that are too large, or that the real one lacks, and can choose the wrong order."], "caution": "Some of these results are doubtful; see the notes after them.", "values": {"log_moment_slope_with_log_volume": -0.09, "hydrostatic_bulk_modulus_GPa": 72.1}, "structure": {"cell": {"a": 5.594, "b": 3.228, "c": 10.594, "beta": 90.34}, "sites": [["Sc", "1a", 0, 0, 0], ["Sc", "1a", 0.0041, 0, 0.4924], ["Sc", "1a", 0.3319, 0, 0.2626], ["Sc", "1b", 0.1585, 0.5, 0.7572], ["Sc", "1b", 0.5014, 0.5, 0.4935], ["Sc", "1b", 0.8356, 0.5, 0.2642], ["Mg", "1a", 0.6672, 0, 0.7528], ["Mg", "1b", 0.4983, 0.5, 0.0038], ["N", "1a", 0.667, 0, 0.3819], ["N", "1b", 0.1694, 0.5, 0.3804]], "relaxed_in": "r²SCAN", "starting_structure": "a calculated one from the Alexandria database"}, "ground_state": {"method": "r²SCAN", "program": "dft", "energy_above_hull_meV_per_atom": 74, "magnetic_order": "antiferromagnetic", "kind_of_order_is_decided_in_this_method": false}, "notes_on_the_results": {"notes": ["With 2% less and more volume (steps of 0.02 in ln V), and the shape and atoms relaxed, in the same magnetic order, the pressure changes by +1.50 and −1.38 GPa, which is a bulk modulus of 72.1 GPa. Each 1% of volume changes a by 0.30%, b by 0.29% and c by 0.42%, and the angles too.", "The integral of the spin density's size, which is 0.30 μB per atom, changes by +0.18% when squeezed and by −0.17% when stretched, so d ln m/d ln V is −0.09.", "Its elastic constants didn't settle whether the structure is mechanically stable, and these results are for it with its symmetry kept.", "The remaining notes are on the crystal's structure and ground state.", "The crystal's relaxation began in space group P1 with 10 atoms in the primitive cell, and ended within 0.03 Å of the higher symmetry of space group Pm.", "The crystal lies 74 meV per atom above another structure of this formula, one from Alexandria in space group Pm-3m.", "The magnetic order is undecided, since the lowest states are too close to rank with confidence."]}, "run_times": {"this_property": ["r²SCAN relaxation in a fixed cell, 7 runs (20 atoms, 252 k-points, spin-polarised): from 74 s (2 steps) to 2.6 min (5 steps) on 16 vCPUs (AMD EPYC), summing to 14 min."]}}